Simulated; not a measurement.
{"formula": "Cs2AgVS4", "space_group": "Fddd", "property": "relaxed structure and ground state", "method": {"name": "r²SCAN+D4", "program": "dft", "in_general": "The crystal is relaxed with density functional theory in a plane-wave PAW code, using r²SCAN+D4, with spin. That is r²SCAN, a meta-GGA functional, with the D4 correction for dispersion forces. DFT starts from a learned potential's guess (PET-MAD or PET-OMat) where that lies near the starting structure, and from the starting structure too where the guess goes far. A few collinear magnetic orders are tried wherever a moment survives, and the relaxation keeps the starting symmetry unless such an order lowers it. All this is at 0 K, for perfectly ordered crystals, without zero-point energy, spin–orbit coupling or a Hubbard U. D4 adds an attraction between pairs of atoms, whose strength goes by their elements, their numbers of neighbours and their estimated charges, and a term for triples. For many elements the pairs' strength can change abruptly with the number of neighbours, which put steps of up to 40 meV per atom in the energies of their measured crystals as we scaled the cells. Such steps turned up with Be, Na, Mg, K, Ca, Cr, Mn, Fe, Co, Ni, Rb, Sr, Tc, Ru, Pd, In, Sn, Cs, Ba, Eu, Re, Os, Tl and Pb, though seldom with some of them. Smaller ones, of up to about 7 meV per atom, also turned up with some of the other elements, most often Mo and W."}, "notes": ["The dispersion term of r²SCAN+D4 can change abruptly with an atom's number of neighbours. As we scaled measured crystals' cells, this put steps of up to 5 meV per atom in the energies of some with Cs. We didn't check this crystal or its elements' references for such a step. One could make its cell and energy wrong."], "structure": {"origin_choice": 2, "cell": {"a": 5.828, "b": 14.034, "c": 24.207}, "sites": [["Cs", "16g", 0.125, 0.125, 0.4454], ["Ag", "8a", 0.125, 0.125, 0.125], ["V", "8b", 0.125, 0.125, 0.625], ["S", "32h", 0.0792, 0.283, 0.9278]], "relaxed_in": "r²SCAN+D4", "starting_structure": "a measured one from the Crystallography Open Database", "before_relaxation": {"space_group": "Fddd", "origin_choice": 2, "cell": {"a": 5.846, "b": 13.943, "c": 24.241}, "sites": [["Cs", "16g", 0.125, 0.125, 0.446], ["Ag", "8a", 0.125, 0.125, 0.125], ["V", "8b", 0.125, 0.125, 0.625], ["S", "32h", 0.0788, 0.2821, 0.9278]]}}, "values": {"volume_Å3_per_atom": 30.93, "density_g_per_cm3": 3.71, "formation_energy_eV_per_atom": -1.154, "band_gap_eV": 1.62, "least_direct_gap_eV": 1.79, "magnetic_order": "none"}, "measured": ["Measured at an unlisted temperature: a = 5.846 Å, b = 13.943 Å and c = 24.241 Å (Tillinski et al., Zeitschrift für anorganische und allgemeine Chemie, 1998; COD 1509287). The relaxed volume is 0.2% larger. In the measured cell, the relaxed fractional coordinates put every atom within 0.02 Å of its measured place."], "notes_on_the_results": {"notes": ["Relaxed Cs₂AgVS₄: space group Fddd, 16 atoms in the primitive cell, 30.93 Å³ per atom, 3.71 g/cm³", "Neighbours: Cs has 8 S at 3.48 to 3.90 Å. Ag has 4 S at 2.50 Å and 2 V at 2.91 Å [AgS₄ tetrahedron, angles 93 to 119°]. V has 4 S at 2.17 Å and 2 Ag at 2.91 Å [VS₄ tetrahedron, angles 107 to 114°]. S has 1 V at 2.17 Å, 1 Ag at 2.50 Å (V–S–Ag 77°) and 4 Cs at 3.48 to 3.90 Å.", "Formation energy: −1.154 eV per atom, from bcc Cs (space group Im-3m), fcc Ag (space group Fm-3m), bcc V (space group Im-3m) and orthorhombic S₈ (space group Fddd).", "Magnetism: no moments survive from a start with parallel spins.", "Band gap (r²SCAN+D4): 1.62 eV, indirect, from a point near k = (0.51, 0, 0.05) to Γ. The least direct gap is 1.79 eV, at a point near k = (0.5, 0, 0.05). Here k is in the reciprocal axes of the conventional cell."]}, "run_times": {"this_calculation": ["r²SCAN+D4 single point, 2 runs (16 atoms): 17 s (80 k-points) and 26 s (20 k-points, spin-polarised) on 4 vCPUs (AMD EPYC).", "r²SCAN+D4 relaxation (16 atoms, 20 k-points, 6 steps): 31 s on 4 vCPUs (AMD EPYC).", "r²SCAN+D4 single point with band energies, 3 runs (16 atoms, 20 k-points): from 6 s (bands at 29 k-points) to 13 s (bands at 60 k-points) on 16 vCPUs, summing to 26 s.", "Together these used 12 vCPU-minutes."]}}